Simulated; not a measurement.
{"formula": "CsRbGa2As2O7", "space_group": "Imm2", "property": "elastic stiffness", "method": {"name": "r²SCAN, from the stresses under strains of about 1% with the atoms relaxed, at 0 K", "program": "dft", "known_error": "In our tests of r²SCAN on semiconductors and insulators without moments, the bulk modulus was typically 6% from the measured one (167 crystals), and the shear modulus 4%, mostly too high (57)."}, "notes": ["The constants are the independent ones, in Voigt's notation, with x along a and y in the plane of a and b.", "The first three moduli are a polycrystal's, as Hill's means of Reuss's and Voigt's bounds, and they give the sound speeds and the Debye temperature. The hydrostatic bulk modulus is a single crystal's, in the limit of zero pressure. The minimum conductivity is Cahill's estimate of what vibrations alone would carry in the same solid fully disordered, at high temperature, and isn't the crystal's.", "An elastically stable crystal can still have unstable vibrations.", "The remaining notes are on the crystal's structure and ground state.", "The gap in r²SCAN is typically 20 to 30% too narrow, by our tests."], "values": {"bulk_modulus_GPa": 51.0, "shear_modulus_GPa": 17.4, "young_modulus_GPa": 47.0, "poisson_ratio": 0.35, "elastically_stable": true, "elastic_constants_GPa": {"C11": 130, "C12": 33.0, "C13": 40.1, "C22": 57.9, "C23": 41.0, "C33": 64.0, "C44": 9.3, "C55": 25.9, "C66": 18.2}, "density_g_per_cm3": 4.16, "hydrostatic_bulk_modulus_GPa": 48.7, "bulk_modulus_bounds_GPa": [48.7, 53.3], "shear_modulus_bounds_GPa": [15.0, 19.9], "universal_anisotropy_index": 1.7, "bulk_over_shear_modulus": 2.93, "young_moduli_along_x_y_z_GPa": [103, 31.1, 32.4], "linear_compressibilities_along_x_y_z_per_TPa": [2.81, 10.7, 7.0], "longitudinal_sound_speed_km_per_s": 4.23, "transverse_sound_speed_km_per_s": 2.05, "mean_sound_speed_km_per_s": 2.3, "debye_temperature_K": 257, "minimum_lattice_thermal_conductivity_W_per_m_K": 0.65}, "structure": {"cell": {"a": 5.58, "b": 9.979, "c": 8.884}, "sites": [["Cs", "2a", 0, 0, 0], ["Rb", "2b", 0, 0.5, 0.1546], ["Ga", "4d", 0, 0.3362, 0.7454], ["As", "4d", 0, 0.2103, 0.4167], ["O", "2b", 0, 0.5, 0.8325], ["O", "4d", 0, 0.3498, 0.5384], ["O", "8e", 0.2374, 0.267, 0.2993]], "relaxed_in": "r²SCAN", "starting_structure": "a calculated one from the Open Quantum Materials Database"}, "ground_state": {"method": "r²SCAN", "program": "dft", "energy_above_hull_meV_per_atom": 1, "magnetic_order": "none"}, "run_times": {"this_property": ["r²SCAN relaxation in a fixed cell for the elastic constants, 7 runs (13 atoms, 96 k-points): from 10 s (1 step) to 85 s (10 steps) on 16 vCPUs, summing to 3.6 min."]}}